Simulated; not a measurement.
{"formula": "NdMnAsO", "space_group": "P4/nmm", "property": "orbital make-up of the electronic states", "method": {"name": "r²SCAN, with Löwdin's projections of the states", "program": "our DFT code", "known_error": "In our tests on 61 crystals, our DFT code and VASP agreed within 0.05 eV on a centre and 1 point on a share nine times in ten, but another choice of orbitals often changes a share by 10 to 60% of itself, and typically moves a centre by 0.1 eV, or by 0.3 for an early metal's d and 0.7 for a metal's p."}, "notes": ["Our DFT code projects the states on free atoms' orbitals, made orthogonal by Löwdin's method, and our own script averages over energy, so counts and shares are approximate.", "A shell's centre is the mean energy of the middle 80% of its filled states, over all its element's atoms, and its marks are the means around their 10% and 90% points. Its count includes its share of the bonds, so a formally empty shell has one too.", "What a shell has below the lowest energy that is counted, as in the 2s bands of N, O and F, is left out, so its count can be short.", "Energies are from the valence-band top, and states are counted down to −12 eV, or −17 for As 4s. A shell may have gaps between its marks, so its centre is a mean and needn't be a level. Weight in a distant band can pull a mark far out, and the centre too.", "The shares of the highest filled and the lowest empty state are means over any states that are degenerate with them. Those within 0.3 eV can differ, since a flatter band nearby can outweigh that state.", "The rest of the states lies in shells that aren't named, such as most elements' outer s, or in no orbital, as between the atoms. Most metals' empty p shells aren't projected on, so their neighbours' counts and shares take in part of that weight.", "The d shell of Nd is wide enough to take in part of the neighbours' states, so its weight in the filled states can be too high.", "The remaining notes are on the crystal's structure and ground state.", "Nd is calculated as trivalent, with its 4f electrons held in the core, so their moment and levels are left out. Its PAW file is pslibrary's, regenerated with an added f projector that was set by agreement with VASP.", "r²SCAN can choose the wrong magnetic order, or give one to a crystal that really has none."], "caution": "The crystal's structure or ground state is in some doubt; see the notes after the results.", "values": {"filled_shells": {"Nd 5d": {"electrons_per_atom": 1.4, "centre_eV": -4.08, "lower_mark_eV": -6.3, "upper_mark_eV": -2.0}, "Mn 3d": {"electrons_per_atom": 5.5, "centre_eV": -2.98, "lower_mark_eV": -4.3, "upper_mark_eV": -1.0}, "As 4s": {"electrons_per_atom": 1.7, "centre_eV": -10.9, "lower_mark_eV": -11.4, "upper_mark_eV": -7.7}, "As 4p": {"electrons_per_atom": 4.3, "centre_eV": -2.71, "lower_mark_eV": -4.7, "upper_mark_eV": -0.7}, "O 2p": {"electrons_per_atom": 4.8, "centre_eV": -3.83, "lower_mark_eV": -4.8, "upper_mark_eV": -2.7}}, "shares_within_0.3_eV_of_the_valence_band_top_percent": {"As 4p": 46, "Mn 3d": 43, "Nd 5d": 3, "O 2p": 3, "the rest": 4}, "shares_within_0.3_eV_of_the_conduction_band_bottom_percent": {"Mn 3d": 65, "Nd 5d": 15, "As 4p": 3, "O 2p": 2, "the rest": 15}, "shares_of_the_highest_filled_state_percent": {"As 4p": 48, "Mn 3d": 43, "O 2p": 3, "Nd 5d": 3, "the rest": 3}, "shares_of_the_lowest_empty_state_percent": {"Mn 3d": 64, "Nd 5d": 15, "O 2p": 4, "As 4p": 1, "the rest": 16}}, "structure": {"origin_choice": 2, "cell": {"a": 4.066, "c": 8.962}, "sites": [["Nd", "2c", 0.25, 0.25, 0.3698], ["Mn", "2a", 0.75, 0.25, 0], ["As", "2c", 0.25, 0.25, 0.8308], ["O", "2b", 0.75, 0.25, 0.5]], "relaxed_in": "r²SCAN", "starting_structure": "a calculated one from the Materials Project"}, "ground_state": {"method": "r²SCAN", "program": "our DFT code", "energy_above_hull_meV_per_atom": 0, "magnetic_order_without_4f_moments": "antiferromagnetic"}, "notes_on_the_results": {"notes": ["The remaining notes are on the crystal's structure and ground state.", "Without a U, the gap in r²SCAN of a compound with moments on an open d shell can be several times too narrow."]}, "run_times": {"this_property": ["Our DFT code, r²SCAN single point with density of states (8 atoms, 196 k-points, 1,372-point k-mesh for the density of states, spin-polarised): 39 s on 16 vCPUs (AMD EPYC)."]}}